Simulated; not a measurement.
{"formula": "AcSeS", "space_group": "P2_1/c", "property": "spin–orbit splittings at the band edges", "method": {"name": "r²SCAN with spin–orbit coupling", "program": "dft", "known_error": "In our tests on 11 semiconductors with no atom heavier than tellurium, r²SCAN's split-off energies were typically 5% under the measured ones (in Carrier and Wei, arXiv:cond-mat/0403409), while its gaps are usually too narrow, and its spin splittings have had only one test against measurement (Sakano et al., arXiv:1205.3005)."}, "notes": ["The bands, and so the gap, were made self-consistent with spin–orbit coupling, with no atom moved.", "The crystal has an inversion, which with time reversal keeps every level twofold, so no band's spins are split.", "Coordinates of k are in the reciprocal axes of the conventional cell."], "caution": "The crystal's structure or ground state is in some doubt; see the notes after the results.", "values": {"r²SCAN_gap_without_the_coupling_eV": 0.46, "r²SCAN_gap_with_the_coupling_eV": 0.45, "valence_top_at": "zone-boundary point k = (0.5, 0.5, 0.5)", "conduction_bottom_at": "Γ", "valence_spin_splitting_meV": 0, "valence_spin_splitting_coefficient_α_eV_Å": 0, "conduction_spin_splitting_meV": 0, "conduction_spin_splitting_coefficient_α_eV_Å": 0}, "structure": {"cell": {"a": 8.655, "b": 4.292, "c": 8.569, "beta": 89.97}, "sites": [["Ac", "4e", 0.215, 0.218, 0.3719], ["Se", "4e", 0.4983, 0.6738, 0.3845], ["S", "4e", 0.1341, 0.7409, 0.1254]], "relaxed_in": "r²SCAN+rVV10", "starting_structure": "a guess, made by putting other elements into another crystal's structure, and relaxing or resizing it with learned potentials"}, "ground_state": {"method": "r²SCAN+rVV10", "program": "dft", "energy_above_hull_meV_per_atom": 0, "magnetic_order": "none"}, "notes_on_the_results": {"notes": ["Without the coupling, neither edge is a threefold level that lies clear of the other bands, so no split-off energy is given.", "The remaining notes are on the crystal's structure and ground state.", "In r²SCAN+rVV10, a gap as narrow as this crystal's is often half the real one, or less."]}, "run_times": {"this_property": ["r²SCAN single point, 2 runs (12 atoms): 29 s (36 k-points) and 63 s (108 k-points) on 4 vCPUs (Intel Xeon).", "r²SCAN single point with band energies (12 atoms, 72 k-points, bands at 147 k-points): 29 s on 16 vCPUs (Intel Xeon).", "r²SCAN single point with band energies, 5 runs (12 atoms, 72 k-points): from 37 s (bands at 9 k-points) to 73 s (bands at 20 k-points) on 4 vCPUs (Intel Xeon), summing to 4.1 min.", "r²SCAN+SOC single point with band energies (12 atoms, 60 k-points, with a search for the band edges over many further k-points): 17 min on 16 vCPUs (Intel Xeon).", "Together these used 5.0 vCPU-hours."]}}